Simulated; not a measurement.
{"formula": "Cu2MoS4", "space_group": "I-42m", "property": "one free layer's structure and bands, and the energy to peel it off the crystal", "method": {"name": "r²SCAN+rVV10, with HSE06 for the gap that is marked so", "program": "dft", "known_error": "In our tests its exfoliation energies lay within the wide scatter of measurements for three crystals and 35% under the one measurement for a fourth, the gaps of 11 monolayers were on average a fifth narrower than tunnelling spectra give on a substrate (which itself narrows them), and the ionisation energies of three dichalcogenides were within 0.15 eV of the usual values on a substrate, so that with the narrow gaps their affinities came out 0.4 to 0.6 eV too large, while wide-gap BN's ionisation energy was 1.5 eV too small. Those tests were all without HSE06."}, "notes": ["The layer's values leave out spin–orbit coupling.", "The shortest contact between the crystal's layers is S–S.", "The layer was relaxed with about 14 Å of vacuum between its images, keeping its symmetry, and wasn't tested for distortions or unstable vibrations. Its cell is converged to about 0.3% by its stress, with any steps made between relaxations in fixed cells.", "The space group and the ground state are the bulk crystal's, as are the sizes of the errors in the later notes, though their warnings about the method hold for the layer too.", "The remaining notes are on the crystal's structure and ground state.", "r²SCAN+rVV10 puts Cu's and Ag's filled d levels too high, so such a compound's gap is typically 0.6 to 1.1 eV too narrow, and can close."], "caution": "Some of these results are doubtful; see the notes after them.", "values": {"exfoliation_energy_meV_per_Å2": 19.6, "exfoliation_energy_meV_per_atom": 81, "layer_band_gap_eV": 1.36, "layer_gap_is_direct": false, "layer_least_direct_gap_eV": 1.78, "layer_valence_top_at": "M", "layer_conduction_bottom_at": "Γ", "layer_band_gap_hse06_eV": 2.09, "layer_ionisation_energy_eV": 5.92, "layer_electron_affinity_eV": 4.55, "layer_magnetic_order": "none", "layer_thickness_between_outermost_nuclei_Å": 2.58, "layer_strain_when_freed_percent": 0.0, "layer_spacing_in_the_crystal_Å": 5.04, "shortest_contact_between_layers_Å": 3.65}, "structure": {"free_layer": {"layer_group_in_its_standard_setting": "p-42m", "cell": {"a": 5.367, "b": 5.367, "gamma": 90.0}, "columns": ["element", "x", "y", "height_Å"], "atoms": [["Cu", 0.0, 0.5, 0.0], ["Cu", 0.5, 0.0, 0.0], ["Mo", 0.5, 0.5, 0.0], ["S", 0.26, 0.74, -1.288], ["S", 0.74, 0.26, -1.288], ["S", 0.26, 0.26, 1.288], ["S", 0.74, 0.74, 1.288]], "relaxed_in": "r²SCAN+rVV10"}, "bulk_crystal": {"cell": {"a": 5.367, "c": 10.085}, "sites": [["Cu", "4c", 0, 0.5, 0], ["Mo", "2a", 0, 0, 0], ["S", "8i", 0.24, 0.24, 0.1277]], "relaxed_in": "r²SCAN+rVV10", "starting_structure": "a calculated one, made by putting other elements into a structure from the Materials Project or the Crystallography Open Database and relaxing it with the learned potential PET-OMat"}}, "ground_state": {"method": "r²SCAN+rVV10", "program": "dft", "energy_above_hull_meV_per_atom": 69, "magnetic_order": "none"}, "notes_on_the_results": {"notes": ["Where the edges lie is less sure than the gap, since other valleys may come close.", "In HSE06, by the DFT code, at the same positions and without spin–orbit coupling, the layer's gap is 2.09 eV, indirect by 0.46 eV. The crystal's gap in HSE06 is 1.89 eV."]}, "run_times": {"this_property": ["r²SCAN+rVV10 single point, 6 runs (7 atoms): from 8 s (25 k-points, cell with vacuum) to 18 s (150 k-points) on 4 vCPUs (AMD EPYC), summing to 73 s.", "r²SCAN+rVV10 relaxation in a fixed cell, 2 runs (7 atoms, 25 k-points, cell with vacuum): 9 s (2 steps) and 15 s (4 steps) on 4 vCPUs (AMD EPYC).", "r²SCAN+rVV10 single point with band energies, 2 runs (7 atoms, 25 k-points, cell with vacuum): 14 s (bands at 6 k-points) and 23 s (bands at 25 k-points) on 4 vCPUs (AMD EPYC).", "HSE06 single point with band energies, 2 runs (7 atoms): 22 s (5×5×5 k-mesh, bands at 5 k-points) and 24 s (36 k-points, bands at 2 k-points) on 16 vCPUs (AMD EPYC).", "Together these used 21 vCPU-minutes."]}}